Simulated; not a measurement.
{"formula": "K3LaY2Se6", "space_group": "C2/m", "property": "effective masses", "method": {"name": "r²SCAN+rVV10 without spin–orbit coupling or phonons, as the bare bands' conductivity masses, averaged over each edge's carriers at 300 K", "program": "The DFT code and BoltzTraP2 26.3.1", "known_error": "In our tests against HSE06 with spin–orbit coupling, r²SCAN's mean masses were 8% off for the electrons of 12 semiconductors and 13% off for the holes of nine, which were mostly too light."}, "notes": ["A carrier's mass is the harmonic mean over directions.", "The distance to the next band is the least at one k-point, among the states within 0.1 eV of the edge.", "Coordinates of k are in the reciprocal axes of the conventional cell.", "The remaining notes are on the crystal's structure and ground state.", "The gap in r²SCAN+rVV10 is typically 20 to 30% too narrow, by our tests."], "values": {"electron_mass_mₑ": 0.59, "electron_masses_by_direction_mₑ": {"along b": 0.54, "at 3° from a": 0.55, "at 3° from the normal to the ab plane": 0.73}, "electron_density_of_states_mass_mₑ": 1.4, "effective_density_of_conduction_states_at_300_K_per_cm3": 4.2e+19, "conduction_bottom_at": "zone-boundary point k = (0, 1, 0)", "distance_to_the_next_conduction_band_eV": 0.26, "hole_mass_mₑ": 0.84, "hole_masses_by_direction_mₑ": {"along a": 0.62, "along b": 0.62, "normal to the ab plane": 3.1}, "hole_density_of_states_mass_mₑ": 1.5, "effective_density_of_valence_states_at_300_K_per_cm3": 4.8e+19, "valence_top_at": "Γ", "distance_to_the_next_valence_band_eV": 0.0}, "structure": {"cell": {"a": 7.375, "b": 12.773, "c": 7.945, "beta": 108.06}, "sites": [["K", "2a", 0, 0, 0], ["K", "4g", 0, 0.3356, 0], ["La", "2d", 0, 0.5, 0.5], ["Y", "4h", 0, 0.167, 0.5], ["Se", "4i", 0.225, 0, 0.7101], ["Se", "8j", 0.2429, 0.3275, 0.7106]], "relaxed_in": "r²SCAN+rVV10", "starting_structure": "a calculated one from the Alexandria database"}, "ground_state": {"method": "r²SCAN+rVV10", "program": "dft", "energy_above_hull_meV_per_atom": 6, "magnetic_order": "none"}, "notes_on_the_results": {"notes": ["Two bands meet at the valence top, to within 5 meV."]}, "run_times": {"this_property": ["r²SCAN+rVV10 single point with band energies, 6 runs (12 atoms, 3×3×3 k-mesh): from 12 s (bands at 213 k-points) to 34 s (bands at 263 k-points) on 16 vCPUs, summing to 2.4 min.", "BoltzTraP2, band interpolation and Boltzmann transport (12 atoms, 6 bands, 775 irreducible k-points): 34 s on 4 vCPUs (AMD EPYC).", "Together these used 40 vCPU-minutes."]}}